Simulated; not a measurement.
{"formula": "Ni3Mo2O8(SeO3)", "space_group": "P-1", "property": "magnetic ordering temperature, exchange couplings and magnons", "method": {"name": "r²SCAN+U (U = 2.4 eV on Ni and 2.7 eV on Mo) fit to collinear orders' energies, with a classical Monte Carlo", "program": "The DFT code and UppASD 6.0.2", "known_error": "On oxides and fluorides with a U it was mostly too low, and came within a quarter of the measured ordering temperature for 7 of 9 in our first test but only 1 of 11 in a second, where it gave 0.1 to 2 times the measured one, and it was far too high for a ferromagnetic iodide."}, "notes": ["These values belong to the calculated collinear order, which may well not be the real one, and another order would have others.", "The couplings are from the energies of collinear orders, with the relaxed crystal held. 79 runs were made, in cells of up to 68 atoms. The k-meshes have 12 to 24 points.", "The model leaves out anisotropy, which can hold a collinear order against a small gain.", "The Curie–Weiss temperature is much rougher than an ordering temperature, and can have the wrong sign where couplings compete.", "A coupling's neighbours are the number of such pairs that an atom of its first site has, on average.", "With the same couplings, quantum spins S would have mean-field and Curie–Weiss temperatures (S + 1)/S times as large as these classical ones.", "With a U the couplings and magnons may still be too strong. Classical spins order too low, which can hide that in the temperature.", "An element's sites are numbered as they come in the structure.", "The remaining notes are on the crystal's structure and ground state.", "In our tests on oxides of divalent Mn or Ni, the gap in r²SCAN with a U was mostly too narrow, by up to 1.8 eV.", "r²SCAN+U can choose the wrong magnetic order, or give one to a crystal that really has none."], "caution": "Some of these results are doubtful; see the notes after them.", "structure": {"cell": {"a": 6.47, "b": 6.474, "c": 9.998, "alpha": 74.05, "beta": 86.36, "gamma": 84.83}, "sites": [["Ni", "2i", 0.037, 0.3052, 0.1268], ["Ni", "2i", 0.2281, 0.6858, 0.6135], ["Ni", "2i", 0.3317, 0.322, 0.8699], ["Mo", "2i", 0.1126, 0.711, 0.2331], ["Mo", "2i", 0.2146, 0.2842, 0.4993], ["Se", "2i", 0.4679, 0.8559, 0.8196], ["O", "2i", 0.0108, 0.3621, 0.9124], ["O", "2i", 0.066, 0.9871, 0.1908], ["O", "2i", 0.086, 0.3432, 0.3248], ["O", "2i", 0.1248, 0.6506, 0.4343], ["O", "2i", 0.203, 0.0079, 0.557], ["O", "2i", 0.2177, 0.3515, 0.6736], ["O", "2i", 0.2837, 0.6668, 0.816], ["O", "2i", 0.3317, 0.9944, 0.9163], ["O", "2i", 0.3543, 0.3084, 0.0713], ["O", "2i", 0.3736, 0.6702, 0.1951], ["O", "2i", 0.4706, 0.3191, 0.4436]], "relaxed_in": "r²SCAN+U (U = 2.4 eV on Ni and 2.7 eV on Mo)", "starting_structure": "a measured one from the Crystallography Open Database"}, "values": {"curie_temperature_K": null, "mean_field_temperature_K": null, "curie_weiss_temperature_K": 10, "model_keeps_the_order": false, "magnon_bandwidth_meV": null, "mean_spins_with_what_they_induce_μB": {"Ni1": 2.0, "Ni2": 2.0, "Ni3": 2.0}, "chief_couplings": [{"pair": "Ni1–Ni2", "distance_Å": 3.03, "neighbours": 1, "J_meV": 1.79}, {"pair": "Ni1–Ni2", "distance_Å": 5.52, "neighbours": 1, "J_meV": -0.31}, {"pair": "Ni1–Ni2", "distance_Å": 5.57, "neighbours": 1, "J_meV": -0.33}, {"pair": "Ni2–Ni3", "distance_Å": 3.03, "neighbours": 1, "J_meV": 1.67}, {"pair": "Ni2–Ni3", "distance_Å": 5.46, "neighbours": 1, "J_meV": -0.43}, {"pair": "Ni2–Ni3", "distance_Å": 5.52, "neighbours": 1, "J_meV": -0.43}, {"pair": "Ni2–Ni3", "distance_Å": 6.11, "neighbours": 1, "J_meV": -0.11}, {"pair": "Ni1–Ni1", "distance_Å": 3.07, "neighbours": 1, "J_meV": 1.56}, {"pair": "Ni1–Ni1", "distance_Å": 5.32, "neighbours": 1, "J_meV": 0.33}, {"pair": "Ni1–Ni3", "distance_Å": 3.08, "neighbours": 1, "J_meV": 1.0}, {"pair": "Ni1–Ni3", "distance_Å": 4.88, "neighbours": 1, "J_meV": 0.22}, {"pair": "Ni1–Ni3", "distance_Å": 4.93, "neighbours": 1, "J_meV": 0.14}, {"pair": "Ni1–Ni3", "distance_Å": 5.36, "neighbours": 1, "J_meV": 0.22}, {"pair": "Ni1–Ni3", "distance_Å": 5.49, "neighbours": 1, "J_meV": -0.37}, {"pair": "Ni3–Ni3", "distance_Å": 4.66, "neighbours": 1, "J_meV": -0.47}, {"pair": "Ni3–Ni3", "distance_Å": 4.69, "neighbours": 1, "J_meV": 0.44}, {"pair": "Ni3–Ni3", "distance_Å": 6.47, "neighbours": 2, "J_meV": -0.36}, {"pair": "Ni2–Ni2", "distance_Å": 4.98, "neighbours": 1, "J_meV": -0.32}, {"pair": "Ni2–Ni2", "distance_Å": 6.47, "neighbours": 2, "J_meV": 0.28}, {"pair": "Ni2–Ni2", "distance_Å": 6.47, "neighbours": 2, "J_meV": 0.21}]}, "ground_state": {"method": "r²SCAN+U", "program": "dft", "energy_above_hull_meV_per_atom": 0, "magnetic_order": "ferromagnetic", "kind_of_order_is_decided_in_this_method": false}, "notes_on_the_results": {"notes": ["They are fitted to E = −Σ J e·e over pairs of unit vectors, so a positive J favours parallel spins. There are 42 couplings, out to 7.5 Å, which take in those of longer bonds. Of the couplings, 22 are too small to tell from none, and taken as none. The fit misses the energies by 0.10 meV per spin, where those energies span 4.7 meV per spin. So large a misfit could hide weak couplings that matter, so the results are rough. One of the orders lies 0.71 meV per spin below the calculated order.", "All of one atom's couplings add up to: Ni1 +4.27, Ni2 +2.50, Ni3 +1.16 meV.", "Cooled in UppASD, the model ends in a spiral with a period of about 11 Å, 0.71 meV per spin below this order. That gain is 35.0% of the cooled state's energy. In that state the Ni2–Ni3 pairs at 5.46 Å that are parallel in this order have a mean cosine of −0.96, and the Ni2–Ni3 pairs at 5.52 Å that are parallel in this order have a mean cosine of −0.54.", "In a classical Monte Carlo (UppASD) the cooled state orders at 5.1 K, against 16 K in mean field. Since that state isn't the collinear order that was calculated, neither of its temperatures is given as a value.", "The remaining notes are on the crystal's structure and ground state.", "The magnetic order is undecided, since the lowest states are too close to rank with confidence.", "The gap depends on the order: in r²SCAN+U and on the same k-points, another state, with opposed spins and no net moment, has a gap that is 0.14 eV wider."]}, "run_times": {"this_property": ["r²SCAN+U single point, 79 runs (spin-polarised): from 17 s (34 atoms, 24 k-points) to 86 s (68 atoms, 18 k-points) on 16 vCPUs, summing to 55 min.", "UppASD, classical Heisenberg Monte Carlo temperature scan with the model's ground state (6 spins and 35 couplings per cell, supercells of some thousands of spins): 31 s on 16 vCPUs (AMD EPYC).", "Together these used 15 vCPU-hours."]}}